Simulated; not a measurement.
{"fragment": "AlCl2I", "formula": "AlCl2I", "face": "θ-CuAl₂(101)", "about": "Part of a network of reactions for the thermal atomic layer deposition of CuAl2 on itself. The slab was cut from the crystal at rev-vdW-DF2's lattice (a = 6.044, c = 4.870 Å), and is 6.3 Å thick, with its lowest 42% of atoms held and Al and Cu outermost. In rev-vdW-DF2 its surface energy is 20% above that of the lowest face that was tried, (001), at chemical potentials midway between those of the film's equilibria with its two neighbouring solids. In rev-vdW-DF2's tests of this slab with Cl, CO and an adatom, a finer k-mesh than the energies' moved an energy of adsorption by up to 0.03 eV (2.5%), a wider cell (where the site was the same) by 0.01 eV (1.1%), and more held layers by 0.11 eV (10.4%), where the percentages are of those energies' mean size. By rev-vdW-DF2's static energies this ending would take up more Al even at the film's Al-poor limit, so a lone fragment here binds to a face that would probably be partly covered. The film is taken to be this form of the crystal, though it may grow in another, or be amorphous.", "method": "Plane-wave PAW DFT. rev-vdW-DF2 made the structures and vibrations, from starts that learned potentials proposed, and r²SCAN+rVV10, optB88-vdW and RPBE are single points on those structures. optB88-vdW is close kin to rev-vdW-DF2, so their agreement shows little, and RPBE has no dispersion, so it binds large fragments too weakly. A star marks what is adsorbed. Each fragment is alone in its cell on a clean face, where a film that grows is crowded and rough. Energies are electronic, with no zero-point energy unless they say so. The slab is Al48Cu24, with its lowest 30 atoms held, in a cell of 1.41 nm² by 22.5 Å, with a dipole correction. Its k-mesh is 2×2 shifted for structures and 3×3 shifted for energies, which are extrapolated from a Gaussian smearing of 0.2 eV. Each energy had a search for lower electronic states. rev-vdW-DF2's also tested for a magnet, and the other methods have spin only where it found one. Free molecules and solids were relaxed in rev-vdW-DF2 too, in cells and meshes of their own, and each method has one cutoff for them and the slab. Atoms count as bonded within 1.22 times the sum of their covalent radii plus 0.1 Å, and hollows of different stacking aren't told apart. Wavenumbers are with the slab held still, so by the reduced mass the stretch of a bond to one of its atoms is too low, by up to about half where that atom is much the lighter.", "search": "The learned potential PET-MAD relaxed 112 starts, which were made by docking it at random sites. It then tried 64 changes to the lowest. Another learned potential relaxed 144 more starts. DFT relaxed 5 of the proposed structures.", "known_errors": ["Against 9 binding energies of H, O and small molecules on Ru, Rh and Ir, derived from measurements, the mean absolute error was 0.33 eV (29% of the mean size) in rev-vdW-DF2, 0.49 (43%) in r²SCAN+rVV10, 0.33 (29%) in optB88-vdW and 0.29 (25%) in RPBE. In rev-vdW-DF2, all of them were too strong. RPBE's error is mostly that of NH₃ and two alkanes, which it binds too weakly or not at all. In rev-vdW-DF2, 7 differences between them of over 0.2 eV (0.61 on average) were 25% off, and 100% had the right sign. So rev-vdW-DF2 missed our pass mark (0.2 eV and 25%, with differences under 50% off and 85% right in sign). Trends between faces are barely tested. No measured case had a halogen, a precursor or a large ligand, or was on Mo or a compound.", "In all 26 whole reactions that were checked against tabulated enthalpies (of metal halides, carbonyls and RuO₄), all four methods put the way from the gaseous precursor to the film too far uphill, by a mean 1.6 to 1.9 eV a molecule (47% to 57% of the mean size). Their spread doesn't show this error, and how it's shared among the steps is unknown.", "A random 75 early fragments were searched again, about three times as hard and from another seed. In rev-vdW-DF2 that found a state over 0.1 eV lower (3% of a mean formation energy) in 6 of them, by at most 0.8 eV. The larger ones among them had had about 50 to 65 starts on PET-MAD, where later ones have 112."], "first_starts_that_became_something_else_on_PET-MAD": {"AlCl2* + I*": 31, "AlClI* + Cl*": 1}, "adsorption_energy_eV": {"reaction": "AlCl2I(g) → AlCl2I*", "rev-vdW-DF2": -1.7, "r²SCAN+rVV10": -1.91, "optB88-vdW": -1.73, "RPBE": -0.83, "range": "1.08 eV, 70% of their mean size (0.21 eV without RPBE)", "signs": "agree"}, "formation_energy_eV": {"reaction": "Al(solid) + 2 HCl(g) + HI(g) → AlCl2I* + 1.5 H2(g)", "rev-vdW-DF2": -4.6, "r²SCAN+rVV10": -4.93, "optB88-vdW": -4.89, "RPBE": -3.64, "range": "1.29 eV, 29% of their mean size (0.33 eV without RPBE)", "signs": "agree"}, "desorption": {"about": "Whole, by detailed balance with an ideal gas, assuming that every collision sticks with no barrier, on 15 sites a nm². It may react sooner. The adsorbate's atoms vibrate harmonically on a rigid slab, with imaginary modes and those under 50 cm⁻¹ raised to that, which understates the entropy of what is loosely bound.", "°C": [200, 300, 400], "rev-vdW-DF2_zero_point_change_on_adsorbing_eV": 0.0, "free_energy_of_adsorption_at_10_Pa_eV": {"rev-vdW-DF2": [-0.41, -0.15, 0.1], "r²SCAN+rVV10": [-0.61, -0.36, -0.1], "optB88-vdW": [-0.43, -0.18, 0.08], "RPBE": [0.47, 0.72, 0.98]}, "log10_rate_constant_per_s": {"rev-vdW-DF2": [-0.6, 2.4, 4.4], "r²SCAN+rVV10": [-2.8, 0.6, 2.9], "optB88-vdW": [-0.9, 2.1, 4.2], "RPBE": [8.7, 10.1, 11.0], "range": [11.5, 9.5, 8.1], "range_without_RPBE": [2.2, 1.8, 1.5]}}, "in_rev-vdW-DF2": {"bonded": "Al to 1 Al and 1 Cu; Cl to 1 Al; I to 1 Al", "bonds_to_the_slab_Å": {"Al1–Cu(s)": [2.35], "Al1–Al(s)": [3.09], "Cl3–Al(s)": [2.35], "I4–Al(s)": [3.02]}, "own_bonds_Å": {"Al1–Cl2": 2.13, "Al1–Cl3": 2.38, "Al1–I4": 2.67}, "bader_charge_e": -0.32, "bader_charges_e": {"Al1": 2.01, "Cl2": -0.81, "Cl3": -0.85, "I4": -0.67}, "work_function_eV": {"clean": 4.6, "with_it": 5.0}, "d_band_centre_of_the_bonded_atoms_when_clean_eV": -3.3, "largest_move_of_a_slab_atom_Å": 0.27, "wavenumbers_cm-1": "20 24 40 54 69 93 104 157 170 265 287 495", "poses_and_their_eV_above_it_on_the_structures_mesh": [["Al to 1 Al and 1 Cu; Cl to 1 Al; I to 1 Al", 0.0], ["Al to 1 Al and 1 Cu; Cl to 1 Al; I to 1 Al", 0.07]], "structure_Å": "Al1 0.00 0.00 1.93; Cl2 0.49 1.38 3.48; Cl3 1.55 -1.78 2.29; I4 -2.35 -1.11 2.55; Cu(s) 0.23 0.27 -0.39; Al(s) 1.80 -1.57 -0.03; Al(s) -3.99 -1.35 0.02"}, "run_times": ["a search for a fragment's poses with the learned potential PET-MAD (76 atoms): 409 s on 16 vCPUs (Intel Xeon).", "relaxations with a learned potential, and not DFT (76 atoms): 7 s on one shared H100.", "rev-vdW-DF2 relaxation of a slab, 6 runs (72 to 76 atoms): 53 to 347 s each on 16 vCPUs (AMD EPYC, Intel Xeon).", "rev-vdW-DF2 single point on a slab, with a search for lower electronic states, 3 runs (72 to 76 atoms): 18 to 396 s each on 16 vCPUs (AMD EPYC, Intel Xeon).", "r²SCAN+rVV10 single point on a slab, with a search for lower electronic states, 2 runs (72 to 76 atoms): 152 to 506 s each on 16 vCPUs (Intel Xeon).", "optB88-vdW single point on a slab, with a search for lower electronic states, 2 runs (72 to 76 atoms): 28 to 122 s each on 16 vCPUs (AMD EPYC, Intel Xeon).", "RPBE single point on a slab, with a search for lower electronic states, 2 runs (72 to 76 atoms): 21 to 28 s each on 16 vCPUs (AMD EPYC).", "rev-vdW-DF2 force constants of an adsorbate by finite differences in the DFT code (76 atoms): 444 s on 16 vCPUs (Intel Xeon)."]}